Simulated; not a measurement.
{"what": "The passage of one Cr atom through monolayer 1H-MoS₂ with a 21.8° tilt boundary of pentagons and heptagons, with Mo–Mo bonds.", "series": ["Metals through monolayer 1H-MoS₂ with a 21.8° tilt boundary of pentagons and heptagons, with Mo–Mo bonds (the metal changes)", "Cr through openings in monolayer 1H-MoS₂ (the opening changes)"], "method": "Plane-wave PAW DFT in our DFT code, with a smooth cutoff about 480 eV, Gaussian smearing of 0.01 eV, a dipole correction and a search for lower electronic states at each minimum and top. Structures, and every value that names no other method, are from r²SCAN+rVV10 on Γ alone, at its own lattice constant. The values of HSE06+rVV10, rev-vdW-DF2, RPBE are single points at those structures, and not their own minima or saddles. HSE06's rVV10 has our DFT code's own fitted damping. RPBE has no dispersion. Each value under energies includes the change that r²SCAN+rVV10 gave on a Γ-centred 3×3 k-mesh. The periodic cell is neutral, with one guest, and the sheet free-standing, with no substrate, metal film or field. Energies are static, with no zero-point or thermal terms, and with collinear spin and no spin–orbit coupling.", "search": "The learned potential PET-MAD-S 1.6 proposed the structures: it dropped the atom on up to ten spots of each face (or of one, where they're alike) and put it at 16 random places in the sheet, all within 2.6 Å of the defect's middle, and relaxed 11 ways through, of which 2 had their minima relaxed in DFT. The minima and tops given here were then relaxed in r²SCAN+rVV10, with every atom free and the cell fixed, the tops by a climbing elastic band. The atom was also dropped into the widest channel in r²SCAN+rVV10 itself. The path is the lowest over all those hops, which may be joined through copies by symmetry. Hops that looked far lower than the highest weren't climbed. No path was tried on which the atom stays behind in place of one of the sheet's, so a lower route may exist.", "lab_check": "The barriers are unchecked, as we found no measured one for a metal's passage through a known opening. Against related measurements, mostly on supported sheets or bulk crystals, r²SCAN+rVV10 missed two of our marks. Taking a top under the free atom's energy plus 0.3 eV as passable, it gave 4 of 5 reported outcomes (3 of them inferred with DFT's help), but not the only one that was blocked, Au at bilayer silica. For K on graphene it gave a binding 46% (0.46 eV) stronger, and a height just over 7% lower, than those on graphite, against marks of 25% and 7%. It met our marks on 6 bond lengths in graphene's holes (1.2% off on average; 4 are EXAFS fits of N-doped carbon powders) and on adatoms' sites and magnetism (5 of 6 right, but not Co's site).", "known_errors": "The search can miss a lower path or minimum. A second one, with other random starts and twice the effort, moved 5 of 58 random cases' barriers by over 0.1 eV: one down by 0.4 eV (53%), and four up by 8 to 14%. Another learned potential led DFT to a barrier over 0.1 eV lower in 2 of 27 (by 4 to 5%), and to such a deeper minimum in 1 of 28 (by 7% of its binding). Cells about twice as large moved 10 barriers by 0.05 eV on average (1.5% of their mean, but 45% of the smallest), and their binding energies by up to 7%, though the cases that depend most on the k-mesh weren't among them. In 4 cases VASP, on the same structures, differed by up to 0.02 eV in the barrier (at most 8%) and up to 0.13 eV in the binding energy (29% of that one).", "definitions": "A minimum counts if the guest has pulled none of the sheet's atoms from its place and lies within 3.4 Å of the defect's axis, or else only where no other was found. A landing is the lowest such one that an atom dropped from that side relaxed into, which can lie within the sheet, or at which the proposed paths stopped at over 2.1 Å from the middle on that side, if the way from there has the same top. A barrier is the path's top over that landing, so it leaves out the energy to get away again afterwards. The binding energy is the free atom's and the empty sheet's, less that of the deepest minimum that counts, which needn't lie on the path. A height is over the sheet's middle plane, as that lies about the atom. The solid metal is antiferromagnetic bcc Cr.", "empty_sheet": {"cell": "Mo40S80", "unstrained_lattice_constant_A": 3.172, "faces_are_alike": true, "widest_straight_channel_radius_to_the_nuclei_A": 2.07, "cell_moment_muB": {"r²SCAN+rVV10": 0.0, "HSE06+rVV10": 0.0, "rev-vdW-DF2": 0.0, "RPBE": 0.0}, "highest_filled_and_lowest_empty_level_from_the_upper_vacuum_eV": {"r²SCAN+rVV10": [-5.43, -5.31], "HSE06+rVV10": [-5.77, -5.17]}, "about": "The cell holds two opposed boundaries, 10.5 Å apart, and its sides were relaxed before the guest came. The second has the other element's like bonds, and the levels can be its."}, "free_atom_moment_muB": {"r²SCAN+rVV10": 6.0, "HSE06+rVV10": 6.0, "rev-vdW-DF2": 6.0, "RPBE": 6.0}, "outcome": "In r²SCAN+rVV10 the cell's moment is 4 μB at the upper landing and 0 at the top, so the barrier assumes that the spin changes freely on the way. In r²SCAN+rVV10 the opening holds the atom 2.0 eV more tightly than the perfect sheet does, so getting away costs more than passing.", "energies": {"barrier_from_above_eV": {"r²SCAN+rVV10": 0.93, "HSE06+rVV10": 1.06, "rev-vdW-DF2": 0.49, "RPBE": 0.74}, "binding_energy_eV": {"r²SCAN+rVV10": 3.37, "HSE06+rVV10": 3.4, "rev-vdW-DF2": 3.44, "RPBE": 2.73}, "top_over_the_free_atom_eV": {"r²SCAN+rVV10": -2.44, "HSE06+rVV10": -2.35, "rev-vdW-DF2": -2.95, "RPBE": -1.99}, "deepest_minimum_over_the_solid_metal_eV": {"r²SCAN+rVV10": 0.38}, "top_over_the_solid_metal_eV": {"r²SCAN+rVV10": 1.31}, "deepest_minimum_over_an_adatom_on_the_perfect_sheet_eV": {"r²SCAN+rVV10": -2.0, "HSE06+rVV10": -2.19, "rev-vdW-DF2": -2.06, "RPBE": -1.9}, "top_over_an_adatom_on_the_perfect_sheet_eV": {"r²SCAN+rVV10": -1.07, "HSE06+rVV10": -1.13, "rev-vdW-DF2": -1.57, "RPBE": -1.16}}, "agreement": {"barrier_from_above": "The 4 functionals span 0.57 eV (61% of r²SCAN+rVV10's value), and agree on the sign.", "binding_energy": "The 4 functionals span 0.71 eV (21% of r²SCAN+rVV10's value), and agree on the sign.", "top_over_the_free_atom": "The 4 functionals span 0.96 eV (39% of r²SCAN+rVV10's value), and agree on the sign."}, "rates": {"about": "log₁₀ of the passages a second of an atom at the upper landing, by Arrhenius's law with an assumed, and not calculated, attempt frequency of 10¹³ per second. It leaves out getting away on the far side, and the atom's leaving by easier ways.", "at_100_C": {"r²SCAN+rVV10": 0.4, "HSE06+rVV10": -1.3, "rev-vdW-DF2": 6.4, "RPBE": 3.0, "spread_in_decades": 7.7}, "at_400_C": {"r²SCAN+rVV10": 6.0, "HSE06+rVV10": 5.1, "rev-vdW-DF2": 9.3, "RPBE": 7.5, "spread_in_decades": 4.3}}, "landing_from_above": {"height_A": 1.75, "nearest_neighbours_A": {"S": [2.27, 2.39, 2.39], "Mo": [2.66, 2.66, 3.03, 3.03]}, "guest_hirshfeld_moment_muB": 3.42, "guest_bader_charge_e": 0.94, "largest_move_of_a_sheet_atom_A": 0.18, "cell_moment_muB": {"r²SCAN+rVV10": 4.0, "HSE06+rVV10": 4.0, "rev-vdW-DF2": 4.0, "RPBE": 4.0}, "highest_filled_and_lowest_empty_level_from_the_upper_vacuum_eV": {"r²SCAN+rVV10": [-5.38, -5.25], "HSE06+rVV10": [-5.72, -5.01]}}, "top_of_the_path": {"height_A": 0.07, "nearest_neighbours_A": {"S": [2.33, 2.35, 2.49, 2.57], "Mo": [2.36, 2.47, 2.55, 2.65]}, "guest_hirshfeld_moment_muB": 2.02, "guest_bader_charge_e": 0.91, "largest_move_of_a_sheet_atom_A": 0.42, "cell_moment_muB": {"r²SCAN+rVV10": 0.0, "HSE06+rVV10": 2.0, "rev-vdW-DF2": 0.11, "RPBE": 0.01}, "about_the_moments": "On the finer k-mesh r²SCAN+rVV10 gives the cell 1.33 μB, so these moments, and the splitting of any levels, come partly from the coarser one.", "highest_filled_and_lowest_empty_level_from_the_upper_vacuum_eV": {"r²SCAN+rVV10": [-5.56, -5.52], "HSE06+rVV10": [-5.86, -5.48]}, "energy_of_bending_the_sheet_alone_eV": 1.71}, "path": {"about": "From above to below, in r²SCAN+rVV10, without the finer mesh. Energies count from the landing from above, and the images' include the smearing's entropy.", "steps": [{"minimum_eV": 0.0, "height_A": 1.75, "nearest_neighbours_A": {"S": [2.27, 2.39, 2.39], "Mo": [2.66, 2.66, 3.03, 3.03]}}, {"hop": "climbed", "top_eV": 0.29, "images_height_A": [1.75, 1.69, 1.51, 1.36, 1.31], "images_eV": [0.0, 0.01, 0.06, 0.28, 0.26], "images_cell_moment_muB": [4.0, 4.0, 4.0, 4.0, 0.0]}, {"minimum_eV": 0.26, "height_A": 1.31, "nearest_neighbours_A": {"S": [2.27, 2.37, 2.37], "Mo": [2.37, 2.37, 2.85, 2.85]}}, {"hop": "climbed", "top_eV": 0.93, "images_height_A": [1.31, 1.06, 0.29, 0.07, -0.16], "images_eV": [0.26, 0.38, 0.82, 0.93, 0.88], "images_cell_moment_muB": [0.0, 2.0, 0.0, 0.0, 2.0]}, {"minimum_eV": 0.88, "height_A": -0.16, "nearest_neighbours_A": {"S": [2.35, 2.4, 2.52, 2.53], "Mo": [2.47, 2.47, 2.57, 2.57]}}, {"hop": "climbed", "top_eV": 0.89, "images_height_A": [-0.16, -0.17, -0.61, -0.62, -1.31], "images_eV": [0.88, 0.89, 0.86, 0.79, 0.26], "images_cell_moment_muB": [2.0, 0.0, 0.0, 0.0, 0.0]}, {"minimum_eV": 0.26, "height_A": -1.31, "nearest_neighbours_A": {"S": [2.27, 2.37, 2.37], "Mo": [2.37, 2.37, 2.85, 2.85]}}, {"hop": "a copy of another by symmetry", "top_eV": 0.29, "images_height_A": [-1.31, -1.36, -1.51, -1.69, -1.75], "images_eV": [0.26, 0.28, 0.06, 0.01, 0.0], "images_cell_moment_muB": [0.0, 4.0, 4.0, 4.0, 4.0]}, {"minimum_eV": 0.0, "height_A": -1.75, "nearest_neighbours_A": {"S": [2.27, 2.39, 2.39], "Mo": [2.66, 2.66, 3.03, 3.03]}}], "crosses_this_far_from_the_axis_A": 0.2}, "structures": {"about": "Cartesian positions in Å, from r²SCAN+rVV10, of the guest and of 24 of the sheet's atoms about its way.", "cell": [[16.932, 0.0, 0.0], [0.0, 20.971, 0.0], [0.0, 0.0, 17.0]], "empty": ["Mo 1.95 1.17 0.00", "S 0.56 2.29 1.57", "S 0.56 2.29 -1.57", "S -2.35 -3.32 1.53", "S -2.35 -3.32 -1.53", "Mo -1.20 -1.83 0.00", "S -4.81 1.44 1.61", "S -4.81 1.44 -1.61", "Mo -1.20 1.83 0.00", "S -2.35 3.32 1.53", "S -2.35 3.32 -1.53", "Mo -3.78 0.00 0.00", "S -1.87 0.00 1.51", "S -1.87 0.00 -1.51", "Mo 1.17 4.10 0.00", "S 3.65 1.44 1.61", "S 3.65 1.44 -1.61", "Mo 1.17 -4.10 0.00", "Mo 1.95 -1.17 0.00", "S 0.56 -2.29 1.58", "S 0.56 -2.29 -1.57", "S 3.65 -1.44 1.61", "S 3.65 -1.44 -1.61", "Mo 4.69 0.00 0.00"], "landing_from_above": ["Cr 0.33 0.00 1.83", "Mo 1.89 1.22 0.06", "S 0.53 2.38 1.73", "S 0.53 2.34 -1.51", "S -2.40 -3.40 1.59", "S -2.36 -3.35 -1.51", "Mo -1.22 -1.94 0.08", "S -4.84 1.45 1.61", "S -4.79 1.44 -1.60", "Mo -1.22 1.94 0.08", "S -2.40 3.40 1.59", "S -2.36 3.35 -1.51", "Mo -3.79 0.00 0.02", "S -1.93 0.00 1.58", "S -1.79 0.00 -1.38", "Mo 1.18 4.12 0.04", "S 3.65 1.47 1.62", "S 3.59 1.43 -1.58", "Mo 1.18 -4.12 0.04", "Mo 1.89 -1.22 0.05", "S 0.53 -2.38 1.73", "S 0.53 -2.34 -1.52", "S 3.65 -1.47 1.62", "S 3.59 -1.43 -1.58", "Mo 4.65 0.00 0.02"], "top_of_the_path": ["Cr -0.11 0.22 0.08", "Mo 2.16 1.17 0.00", "S 0.48 2.16 1.52", "S 0.47 2.18 -1.48", "S -2.41 -3.43 1.58", "S -2.41 -3.43 -1.58", "Mo -1.36 -2.01 0.00", "S -4.86 1.46 1.61", "S -4.84 1.46 -1.61", "Mo -1.52 2.12 0.02", "S -2.51 3.49 1.64", "S -2.50 3.48 -1.61", "Mo -3.83 0.01 0.01", "S -1.91 0.00 1.54", "S -1.86 0.00 -1.47", "Mo 1.15 4.04 0.01", "S 3.77 1.43 1.65", "S 3.76 1.44 -1.67", "Mo 1.17 -4.08 0.00", "Mo 2.11 -1.21 -0.02", "S 0.55 -2.24 1.53", "S 0.55 -2.28 -1.54", "S 3.76 -1.46 1.62", "S 3.77 -1.47 -1.66", "Mo 4.78 -0.01 -0.02"]}, "run_times": ["relaxation with r²SCAN+rVV10 in our DFT code (3 atoms): 6 s on 8 vCPUs (AMD EPYC).", "starting structures, relaxed by the learned potential PET-MAD-S 1.6 (120 atoms): 82 s on 4 vCPUs (AMD EPYC).", "relaxation with r²SCAN+rVV10 in our DFT code (120 atoms): 46 s on 16 vCPUs (AMD EPYC).", "r²SCAN+rVV10 relaxations in our DFT code, with searches for lower electronic states, 9 runs (120 to 121 atoms): 256 to 2,265 s each on 16 vCPUs (AMD EPYC).", "a search for resting places and paths, by the learned potential PET-MAD-S 1.6 (121 atoms): 1,636 s on 8 vCPUs (AMD EPYC).", "r²SCAN+rVV10 climbing elastic band in our DFT code, with a search for lower electronic states at its top, 4 runs (121 atoms): 1,776 to 5,790 s each on 16 vCPUs (AMD EPYC).", "single points in our DFT code, with searches for lower electronic states, by r²SCAN+rVV10, rev-vdW-DF2, RPBE, 3 runs (1 to 121 atoms): 35 to 2,805 s each on 16 vCPUs (AMD EPYC).", "HSE06+rVV10 single point in our DFT code, started from r²SCAN+rVV10's, with searches for lower electronic states, 4 runs (1 to 121 atoms): 17 to 191 s each on one H200.", "single points in our DFT code, with searches for lower electronic states, by r²SCAN+rVV10 (120 atoms): 1,055 s on 16 vCPUs (AMD EPYC).", "single points in our DFT code, with searches for lower electronic states, by r²SCAN+rVV10, rev-vdW-DF2, RPBE (120 atoms): 997 s on 32 vCPUs (AMD EPYC).", "r²SCAN+rVV10 relaxation of the solid metal in our DFT code (2 atoms): 10 s on 8 vCPUs (AMD EPYC)."]}